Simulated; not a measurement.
{"title": "CH₃(g) + H* → CH₄(g), at a surface Sn atom next to Ge on H-covered Ge(001)-2×1", "sort": "abstraction by a radical", "process": "epitaxy on Ge from the vapour, or its doping, pretreatment or contamination", "equation": "CH₃(g) + H* → CH₄(g)", "surface": "H-covered Ge(001)-2×1: rows of dimers, eight to a cell. Each dangling bond bears H. The site is the two atoms of one dimer (Sn and Ge), which each bear H. The step takes place at the first of those two atoms. In the equation, * marks a group on the surface.", "molecules": ["the methyl radical"], "series": [{"series": "abstraction by a radical, as the reaction changes (crystal: Ge; face: (001)-2×1; cover of the other sites: H; at a surface Sn atom next to Ge)", "what_changes": "the reaction", "here": "CH₃(g) + H* → CH₄(g)"}, {"series": "abstraction by a radical, as the site's atoms change (reaction: CH₃(g) + H* → CH₄(g); crystal: Ge; face: (001)-2×1; cover of the other sites: H)", "what_changes": "the site's atoms", "here": "at a surface Sn atom next to Ge"}], "method": {"slab": "The slab has 7 atomic layers, and was built at the bulk's r²SCAN+rVV10 lattice constants. Its lowest two layers are held, as is the underside's ending of H. The top's reconstruction and cover were chosen, and weren't tested against others. For this record DFT relaxed all but the 64 held atoms of the slab's 160 (SnGe₁₁₁H₄₈), in a periodic cell of 16.00 by 16.00 Å at 90° (2.56 nm²) that is 27.5 Å high.", "dft": "Plane-wave PAW DFT in our DFT code, with a cutoff of 510 eV (around which the plane waves fade out), the single k-point (0.25, 0.25), Gaussian smearing of 0.02 eV and a dipole correction. Each gas is one molecule in a box, at the same cutoff. Structures were converged on r²SCAN+rVV10's own forces, to 0.03 eV/Å unless a doubt says otherwise, by our optimiser, in which a learned potential only chooses the next point. Each energy is then a single point with a search for lower electronic states, magnetic ones included. The values in HSE06-D3(BJ), rev-vdW-DF2 and RPBE are such single points on r²SCAN+rVV10's structures, and not those methods' own minima or saddles. RPBE has no dispersion term, so can put a state that dispersion binds, as it does a large adsorbed molecule, far too high.", "search": "Paths were searched with the potential PET-MAD (PET-MAD-S 1.6, learned from r²SCAN without spin), with D3(BJ) added. From 1 choice of reacting atoms it relaxed 112 poses with the bonds half made, tried to climb from 21 of them to saddles, and drove the bonds from 10 other starts, and found 11 paths, repeats included. One of the lowest paths was then tried in DFT. A lower path, or another reaction altogether, may exist. Any barrier between the gas and the path's start wasn't searched for in DFT.", "clusters": "A value “on a cluster” is the slab's in HSE06-D3(BJ), plus the named method's less HSE06-D3(BJ)'s on CH13Ge3Sn, which is cut from each structure around the reacting atoms, with H on its 8 cut bonds. A gas is its own cluster. Those runs are our DFT code's, all-electron and scalar-relativistic, with the functionals in x2c-TZVPPall with added diffuse functions, and with no counterpoise correction. CCSD(T) is on restricted Hartree–Fock orbitals, with a frozen core and frozen natural orbitals, in x2c-TZVPPall, and MP2 adds the step to x2c-QZVPPall with diffuse functions, without extrapolating. Whatever the cluster leaves out, such as most of a molecule's binding by dispersion, stays the hybrid's. As a test of the cut, the change from r²SCAN+rVV10 to HSE06-D3(BJ) in the reaction energy differs by 0.01 eV between cluster and slab, or 0% of that value.", "zero_point_terms": "They are harmonic, from the vibrations of 10 atoms at and around the reacting bonds, with all the others held. Each is for r²SCAN+rVV10's own states, and needn't suit a method whose value is between others."}, "known_errors": ["This sort of step missed our check against measurements. Against 3 measured activation energies for an H atom to take hydrogen from silicon or diamond, with zero-point terms added and the lowest of our mechanisms for each, r²SCAN+rVV10 was off by 0.15 eV on average (131% of their mean size), and too low in each. Most of that error is diamond's, as silicon has almost no barrier.", "In 94 random steps of this kind, a second search with two to four times the tries found a path more than 0.1 eV lower, or one with no barrier, in 6, where barriers averaged 1.0 eV. Six slower ones hadn't ended, and neither search can find a mechanism that wasn't among its routes.", "On our structures, mostly of non-metals, VASP's single points repeated 133 of r²SCAN+rVV10's barriers to 0.008 eV on average (1% of their mean size), and 159 reaction energies to 0.012 eV (1%). A finer k-mesh moved such values by under 0.01 eV on average (under 1%), and by 0.17 eV at most.", "Energies are electronic ones, extrapolated to no smearing, with no zero-point, thermal or entropy terms and no spin–orbit coupling. They hold for this slab and coverage, and the slab's size wasn't varied for this case."], "doubts": ["Some of these results are doubtful; see the notes after them."], "reacting_bonds": {"site_and_mechanism": "the radical bonds to the H atom", "bonds_to_form": ["C161–H159"], "bonds_to_break": ["Sn11–H159"]}, "outcome": "No barrier was found along this path. DFT followed it downhill to the reacted state. It starts 0.04 eV below the reactants apart, with the gas's nearest atom 2.8 Å from one of the surface's. The gas can also stay whole, as the adsorbed complex, and the barrier from that is unknown. The path's largest rise is from the path's end to the products apart.", "values": [{"quantity": "barrier from the path's start to its end", "definition": "No saddle was found, in r²SCAN+rVV10. The other methods didn't test that.", "eV": {"r²SCAN+rVV10": 0.0}}, {"quantity": "largest rise", "definition": "Each method's own largest rise from one state to a later one, between the reactants and the products, among the states that it calculated, but for the adsorbed complex. In r²SCAN+rVV10 it's from the path's end to the products apart.", "eV": {"r²SCAN+rVV10": 0.14, "CCSD(T) on a cluster": 0.16, "HSE06-D3(BJ)": 0.18, "rev-vdW-DF2": 0.12, "RPBE": 0.0, "ωB97M-V on a cluster": 0.16}, "agreement": "The slab's 3 methods with dispersion span 0.06 eV, or 43% of r²SCAN+rVV10's value.", "zero_point_term_to_add_eV": {"r²SCAN+rVV10": -0.04}}, {"quantity": "adsorption energy, with the surface already a radical", "definition": "The energy of the adsorbed complex less that of the reactants apart. In that state the surface already has unpaired spins, so the gas isn't merely adsorbed. Only places near the reacting sites were searched.", "eV": {"r²SCAN+rVV10": -0.57, "CCSD(T) on a cluster": null, "HSE06-D3(BJ)": -0.62, "rev-vdW-DF2": -0.81, "RPBE": -0.48, "ωB97M-V on a cluster": null}, "agreement": "The slab's 3 methods with dispersion agree on the sign, and span 0.24 eV, or 42% of r²SCAN+rVV10's value. RPBE, without dispersion, has the same sign as r²SCAN+rVV10.", "zero_point_term_to_add_eV": {"r²SCAN+rVV10": 0.16}}, {"quantity": "reaction energy", "definition": "The energy of the products apart less that of the reactants apart. It's negative where the step releases energy. The surface after was relaxed from this path's end, and may not be in its lowest form.", "eV": {"r²SCAN+rVV10": -1.84, "CCSD(T) on a cluster": -1.88, "HSE06-D3(BJ)": -1.93, "rev-vdW-DF2": -2.06, "RPBE": -2.04, "ωB97M-V on a cluster": -1.92}, "agreement": "The slab's 3 methods with dispersion agree on the sign, and span 0.22 eV, or 12% of r²SCAN+rVV10's value. RPBE, without dispersion, has the same sign as r²SCAN+rVV10.", "zero_point_term_to_add_eV": {"r²SCAN+rVV10": 0.23}}, {"quantity": "reaction energy before anything leaves", "definition": "The energy of the path's end less that of the reactants apart.", "eV": {"r²SCAN+rVV10": -1.98, "CCSD(T) on a cluster": -2.04, "HSE06-D3(BJ)": -2.11, "rev-vdW-DF2": -2.18, "RPBE": -1.92, "ωB97M-V on a cluster": -2.09}, "agreement": "The slab's 3 methods with dispersion agree on the sign, and span 0.20 eV, or 10% of r²SCAN+rVV10's value. RPBE, without dispersion, has the same sign as r²SCAN+rVV10.", "zero_point_term_to_add_eV": {"r²SCAN+rVV10": 0.27}}, {"quantity": "desorption energy of what leaves", "definition": "The energy of the products apart less that of the path's end. It includes the surface's relaxation afterwards, and no barrier to it was searched for.", "eV": {"r²SCAN+rVV10": 0.14, "CCSD(T) on a cluster": 0.16, "HSE06-D3(BJ)": 0.18, "rev-vdW-DF2": 0.12, "RPBE": -0.12, "ωB97M-V on a cluster": 0.16}, "agreement": "The slab's 3 methods with dispersion agree on the sign, and span 0.06 eV, or 43% of r²SCAN+rVV10's value. RPBE, without dispersion, has the opposite sign to r²SCAN+rVV10.", "zero_point_term_to_add_eV": {"r²SCAN+rVV10": -0.04}}], "notes": ["CCSD(T) on a cluster gave no energy for the adsorbed complex. A closed shell or a doublet on the cluster can't stand for the slab's spin.", "ωB97M-V on a cluster gave no energy for the adsorbed complex. A closed shell or a doublet on the cluster can't stand for the slab's spin."], "states": {"about": "All of these are r²SCAN+rVV10's, unless a key names another method. An atom's number is its place in the cell, and a bonded neighbour is any atom within about 1.3 times the sum of the covalent radii, which at a saddle can be a mere contact. Energies count from the surface before the step, with any arriving gas far away. Stiff vibrations are the harmonic ones above 1300 cm⁻¹, of the atoms around the reacting bonds alone. Bader's charges are left out where their basins were doubtful, and on a slab with covalent bonds between like atoms, where their signs can mislead. Löwdin's are on another scale, and are too positive by the electrons that their orbitals miss, as their mean shows. Atoms' moments are Hirshfeld's. A slab's gap and edges are those of the whole thin slab at its k-points, surface states and underside included, so they aren't the material's own. Those points omit Γ, so they can overstate even the slab's gap, and serve only to compare states. Where a molecule has no bound empty level, its LUMO is a state of its box. The dipole is the whole cell's, and is positive where its positive end is on top.", "in_order": [{"state": "the surface before the step", "is": "a minimum", "lengths_Å": {"Sn11–H159": 1.72}, "stiff_vibrations_per_cm": [1851, 2051], "bonded_neighbours_Å": {"Sn11": "H159 1.72, Ge23 2.61, Ge27 2.61, Ge12 2.67", "H159": "Sn11 1.72"}, "loewdin_charges_e": {"Sn11": 0.34, "H159": -0.07, "mean of all atoms": 0.03}, "gap_eV": {"r²SCAN+rVV10": 1.78, "HSE06-D3(BJ)": 2.17}, "band_edges_from_the_vacuum_eV": {"r²SCAN+rVV10": {"highest_filled": -5.12, "lowest_empty": -3.34}, "HSE06-D3(BJ)": {"highest_filled": -5.29, "lowest_empty": -3.12}}, "dipole_e_Å": 0.19}, {"state": "the arriving gas", "is": "a molecule of CH₃", "stiff_vibrations_per_cm": [1402, 1403, 3114, 3293, 3294], "bonded_neighbours_Å": {"C161": "H164 1.08, H163 1.08, H162 1.08"}, "loewdin_charges_e": {"C161": -0.48, "mean of all atoms": 0.04}, "moments_muB": {"molecule": 1.0, "C161": 0.82}, "homo_lumo_gap_eV": {"r²SCAN+rVV10": 3.84, "HSE06-D3(BJ)": 4.4}}, {"state": "the adsorbed complex", "is": "a minimum off the path, the lowest that was found with the gas whole, which may lie at another site", "energy_eV": -0.57, "lengths_Å": {"C161–Sn11": 2.17, "H163–Sn11": 2.7}, "stiff_vibrations_per_cm": [1444, 1446, 1736, 2038, 3045, 3144, 3147], "bonded_neighbours_Å": {"Sn11": "H159 1.75, C161 2.17, Ge12 2.67, Ge27 2.67, Ge23 3.25", "C161": "H164 1.09, H162 1.09, H163 1.09, Sn11 2.17", "H163": "C161 1.09"}, "loewdin_charges_e": {"Sn11": 0.54, "C161": -0.71, "H163": 0.22, "mean of all atoms": 0.03}, "moments_muB": {"cell": 1.0, "Ge23": 0.38}, "gap_eV": {"r²SCAN+rVV10": 0.62, "HSE06-D3(BJ)": 0.91}, "dipole_e_Å": 0.22, "other_bonds_since_the_reactants": "Sn11–C161 formed, and Sn11–Ge23 parted"}, {"state": "the path's start", "is": "no minimum, but the point from which DFT's free relaxation began, as the potential's search placed it", "energy_eV": -0.04, "lengths_Å": {"C161–H159": 2.8, "Sn11–H159": 1.73}}, {"state": "the path's end", "is": "a minimum", "energy_eV": -1.98, "lengths_Å": {"C161–H159": 1.09, "Sn11–H159": 3.55}, "bonded_neighbours_Å": {"Sn11": "Ge23 2.64, Ge27 2.64, Ge12 2.70", "H159": "C161 1.09", "C161": "H162 1.09, H163 1.09, H164 1.09, H159 1.09"}, "loewdin_charges_e": {"Sn11": 0.21, "H159": 0.18, "C161": -0.64, "mean of all atoms": 0.03}, "moments_muB": {"cell": 1.0, "Sn11": 0.51}, "gap_eV": {"r²SCAN+rVV10": 0.76, "HSE06-D3(BJ)": 1.06}, "dipole_e_Å": 0.23}, {"state": "the surface after the step", "is": "a minimum", "stiff_vibrations_per_cm": [2049], "bonded_neighbours_Å": {"Sn11": "Ge27 2.64, Ge23 2.64, Ge12 2.70"}, "loewdin_charges_e": {"Sn11": 0.21, "mean of all atoms": 0.03}, "moments_muB": {"cell": 1.0, "Sn11": 0.53}, "gap_eV": {"r²SCAN+rVV10": 0.76, "HSE06-D3(BJ)": 1.06}, "band_edges_from_the_vacuum_eV": {"r²SCAN+rVV10": {"highest_filled": -5.01, "lowest_empty": -4.25}, "HSE06-D3(BJ)": {"highest_filled": -5.16, "lowest_empty": -4.1}}, "dipole_e_Å": 0.2}, {"state": "the leaving gas", "is": "a molecule of CH₄", "lengths_Å": {"C161–H159": 1.09}, "bonded_neighbours_Å": {"H159": "C161 1.09", "C161": "H164 1.09, H163 1.09, H162 1.09, H159 1.09"}, "loewdin_charges_e": {"H159": 0.21, "C161": -0.65, "mean of all atoms": 0.04}, "homo_lumo_gap_eV": {"r²SCAN+rVV10": 9.74, "HSE06-D3(BJ)": 10.18}}]}, "structures": {"about": "Positions in Å of the reacting groups and the atoms that hold them, with the vacuum along +z. The slab is periodic in its plane, so two bonded atoms may be printed a cell apart. The minima and saddles are r²SCAN+rVV10's.", "the path's start": "Sn11 8.73 8.00 15.57; Ge12 11.39 8.00 15.40; Ge23 8.09 5.94 14.08; Ge27 8.09 10.06 14.09; H159 8.15 7.98 17.20; C161 7.81 8.09 19.97; H162 6.90 8.55 19.63; H163 8.75 8.61 19.88; H164 7.78 7.15 20.50", "the path's end": "Sn11 8.72 8.00 15.62; Ge12 11.41 8.00 15.39; Ge23 8.08 5.95 14.09; Ge27 8.09 10.05 14.09; H159 6.01 9.98 16.78; C161 6.00 9.81 17.86; H162 5.05 10.17 18.26; H163 6.82 10.35 18.32; H164 6.10 8.75 18.06"}, "notes_on_the_results": {"doubts": ["In the adsorbed complex the surface's own atoms have moments of 0.9 μB in all, where they had almost none. So an electron has already passed, or a bond has opened, and any value that counts from that state isn't from the unreacted gas."]}, "run_times": ["relaxations with the learned potential PET-MAD and D3(BJ) (160 atoms): 27 s on 8 vCPUs (AMD EPYC).", "search for the step's paths with the learned potential PET-MAD and D3(BJ) (164 atoms): 3,177 s on 16 vCPUs (AMD EPYC).", "r²SCAN+rVV10 relaxation in our DFT code, with the learned potential PET-MAD choosing the steps, 3 runs (159 to 164 atoms): 201 to 1,079 s each on 16 vCPUs (Intel Xeon, Intel Xeon 6975P-C).", "r²SCAN+rVV10 single point in our DFT code, with a search for lower electronic states, 5 runs (159 to 164 atoms): 228 to 1,046 s each on 16 vCPUs (AMD EPYC, AMD EPYC 9755, Intel Xeon, Intel Xeon 6975P-C, Intel Xeon Platinum 8488C).", "r²SCAN+rVV10 relaxation of a molecule in our DFT code, with the learned potential PET-MAD choosing the steps, 2 runs (4 to 5 atoms): 26 to 38 s each on 8 vCPUs (AMD EPYC, Intel Xeon).", "r²SCAN+rVV10 single point of a molecule in our DFT code, with a search for lower electronic states, 2 runs (4 to 5 atoms): 16 to 19 s each on 8 vCPUs (AMD EPYC).", "r²SCAN+rVV10 search for saddles and their ends in our DFT code, with the learned potential PET-MAD choosing the steps (164 atoms): 2,451 s on 16 vCPUs (Intel Xeon).", "rev-vdW-DF2 single point of a molecule in our DFT code, with a search for lower electronic states, 2 runs (4 to 5 atoms): 12 to 23 s each on 8 vCPUs (AMD EPYC, Intel Xeon).", "RPBE single point of a molecule in our DFT code, with a search for lower electronic states, 2 runs (4 to 5 atoms): 8 to 15 s each on 8 vCPUs (AMD EPYC, Intel Xeon).", "HSE06-D3(BJ) single point of a molecule in our DFT code, with a search for lower electronic states, 2 runs (4 to 5 atoms): 12 to 23 s each on 8 vCPUs (AMD EPYC, Intel Xeon).", "rev-vdW-DF2 single point in our DFT code, with a search for lower electronic states (160 atoms): 245 s on 16 vCPUs (AMD EPYC).", "RPBE single point in our DFT code, with a search for lower electronic states (160 atoms): 249 s on 16 vCPUs (Intel Xeon).", "a run of our DFT code that needed more memory (160 atoms): 667 s on 16 vCPUs (Intel Xeon).", "HSE06-D3(BJ) single point in our DFT code, with a search for lower electronic states (160 atoms): 2,155 s on 32 vCPUs (Intel Xeon).", "rev-vdW-DF2 single points on 3 structures in our DFT code, with a search for lower electronic states (164 atoms): 2,299 s on 16 vCPUs (Intel Xeon).", "RPBE single points on 3 structures in our DFT code, with a search for lower electronic states (164 atoms): 2,222 s on 16 vCPUs (Intel Xeon).", "HSE06-D3(BJ) single points on 3 structures in our DFT code, with a search for lower electronic states (164 atoms): 126 s on one H100.", "r²SCAN+rVV10 force constants by finite differences in our DFT code, 4 runs (159 to 164 atoms): 1,401 to 8,932 s each on 16 vCPUs (AMD EPYC, Intel Xeon, Intel Xeon Platinum 8488C).", "r²SCAN+rVV10 force constants by finite differences in our DFT code, 2 runs (4 to 5 atoms): 64 to 78 s each on 8 vCPUs (AMD EPYC, Intel Xeon).", "single points of a molecule or a capped cluster in HSE06-D3(BJ), ωB97M-V, r²SCAN+rVV10, in a triple-zeta basis, in our DFT code, 5 runs (4 to 18 atoms): 3 to 43 s each on 8 vCPUs (AMD EPYC, AMD EPYC 9755).", "CCSD(T) of a molecule or a capped cluster in a triple-zeta basis, with MP2 in a quadruple-zeta one, in our DFT code, 3 runs (13 to 18 atoms): 44 to 646 s each on 16 vCPUs (Intel Xeon, Intel Xeon Platinum 8488C).", "CCSD(T) of a molecule or a capped cluster in a triple-zeta basis, with MP2 in a quadruple-zeta one, in our DFT code, 2 runs (4 to 5 atoms): 3 s each on 8 vCPUs (AMD EPYC, AMD EPYC 9755)."]}